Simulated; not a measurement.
{"formula": "Mg4Ag", "space_group": "I4/mmm", "property": "optical response and colour of a metal", "method": {"name": "r²SCAN", "program": "dft", "known_error": "In our tests on 21 metals, its reflectance near 633 nm missed the measured one by 4 percentage points in the median, but by 19 to 28 in copper, TiN and AuAl₂, and in an earlier test by 38 in VN."}, "notes": ["The spectrum is that of independent particles, without local fields or spin–orbit coupling. The free electrons' damping isn't calculated, but taken as 0.1 eV. The transitions between bands are smeared by 0.1 eV, and their lifetimes, which would smooth peaks and dips, are left out.", "A reflectance is a flat surface's at normal incidence, and the colour is that of its mirror reflection in daylight. They and ε are means over polarisations. The film is free-standing and has that mean ε, and the sunlight is AM1.5G. The sphere is far smaller than the wavelength, and a value for a range is a mean over photon energy.", "r²SCAN puts the filled d bands of Ag too high, so any transitions from them begin too low, in a true metal by some tenths of an eV.", "The lowest plasmon is taken as the first energy at which ε₁ rises through zero with an ε₂ under 2, or under 5 if that zero is sharp. The strongest peak of energy loss can lie far higher. Over 8 eV ε₁ often grazes zero, so the plasmon can be many eV wide, and another zero could have counted. Its energy hasn't been tested against measurement."], "structure": {"cell": {"a": 3.367, "c": 18.191}, "sites": [["Mg", "4e", 0, 0, 0.196], ["Mg", "4e", 0, 0, 0.4136], ["Ag", "2a", 0, 0, 0]], "relaxed_in": "r²SCAN", "starting_structure": "a calculated one from the Alexandria database"}, "values": {"unscreened_plasma_energy_of_free_electrons_eV": 7.16, "least_unscreened_plasma_energy_over_polarisations_eV": 7.1, "polarisation_of_plasmon_and_onset": "none, as they are those of the mean ε", "lowest_plasmon_eV": 10.13, "interband_onset_eV": null, "reflectance_percent": {"450 nm": 89, "550 nm": 87, "633 nm": 86, "650 nm": 85}, "permittivity_at_633_nm": {"ε1": -32, "ε2": 16}, "interband_ε2": {"0.5 eV": 53, "0.75 eV": 51, "1 eV": 79, "1.25 eV": 47, "1.5 eV": 35, "2 eV": 14, "3 eV": 2.9, "5 eV": 0.82}, "plasmonic_quality_−ε1/ε2_at_633_nm": 1.9, "colour_CIELAB": {"L*": 95, "a*": 0, "b*": -1, "C*": 1}, "sunlight_absorbed_by_an_opaque_piece_percent": 15, "daylight_through_a_10_nm_film_percent": 20, "width_of_hyperbolic_range_eV": 0.0, "absorption_of_a_small_sphere_in_water_um2_per_um3": {"400 to 700 nm": 5.7, "700 to 1350 nm": 1.8}, "mean_interband_ε2_from_800_to_2500_nm": 54}, "ground_state": {"method": "r²SCAN", "program": "dft", "energy_above_hull_meV_per_atom": 34, "magnetic_order": "none"}, "notes_on_the_results": {"notes": ["The free electrons' plasma energy is 7.16 eV (7.1 across c and 7.3 along c). With the transitions between bands, the lowest plasmon lies at 10.13 eV, where the mean ε₁ rises through zero and ε₂, with the free electrons' part, is 0.50.", "Up to 8 eV, the mean ε₂ of the transitions between bands has a local peak of 80 at 1.0 eV. It is already over 1 at 0.3 eV, the lowest energy that is looked at, so no onset is given. But it falls under 1 higher up. Counting only energies below 5 eV, it stays there longest from 4.34 eV, and that stretch lasts up to 20 eV, as far as is looked. A clear window, in which it stays under 1 just above the plasmon, is looked for only where the plasmon lies under 5 eV.", "At 633 nm, depending on the polarisation, it reflects 84% across c and 89% along c, a contrast of 4 points by the unrounded values.", "Between 0.5 and 5 eV, a small sphere of it in water absorbs with its most prominent peak at 4.99 eV, where its cross-section for each volume is 656 μm² per μm³ and ε is −3.4 + 0.58i. The sphere's plasmon needs ε₁ near −3.5 and a small ε₂.", "The remaining notes are on the crystal's structure and ground state.", "The crystal's relaxation began in space group Immm with 5 atoms in the primitive cell, and ended within 0.03 Å of the higher symmetry of space group I4/mmm."]}, "run_times": {"this_property": ["r²SCAN single point with independent-particle optics (5 atoms, 640 k-points, 320-point k-mesh for the optics, 62 bands, k·p interpolation between the k-points): 66 s on 4 vCPUs (Intel Xeon)."]}}